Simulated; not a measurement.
{"formula": "SrPdNpSe3", "space_group": "P2_1/m", "property": "electric field gradients and quadrupole couplings", "method": {"name": "r²SCAN+rVV10", "program": "dft", "known_error": "In our tests on 74 crystals, none a known magnet or with a U, 83 quadrupole couplings lay typically 10% from the measured ones, but small ones can be far off, and in four salts with nearly degenerate d orbitals Fe's Mössbauer splittings were mostly 1.6 to 3 times too large."}, "notes": ["The gradients are for atoms at rest. Vzz is the tensor's principal value of largest size. A coupling is the size of eQVzz/h, for the isotope's tabulated quadrupole moment Q (Stone, IAEA, INDC(NDS)-0833, 2021). A site's number counts its element's sites in the structure's order.", "Spin–orbit coupling is left out, which can move the gradients at and beside Np. In our tests it moved some heavy elements' by next to nothing, and Bi's in Bi₂Se₃ by over half.", "The gradients are those of the magnetic state, whose order, uneven filling of the orbitals or slight distortion can give a site a gradient or an asymmetry that the structure's symmetry forbids. Where it makes a site's atoms differ, the largest is given. An NQR line leaves out the hyperfine field of that order, which would split it.", "The remaining notes are on the crystal's structure and ground state.", "A partly filled 5f shell has several states in r²SCAN, and a calculation can end in one that is up to 0.1 eV per atom above the lowest, with another gap and another ranking of the magnetic orders. In our tests, r²SCAN's volumes for metals with moments on uranium, plutonium or americium ran from 6% too small to 15% too large.", "The ground state's moments on neptunium are the spins alone, without the orbital moments that spin–orbit coupling brings. The real moments on neptunium, and their order, may be quite different, and in many such metals they vanish.", "DFT can miss strong correlation in the 5f bands of neptunium, so the real states at the Fermi level may be quite different.", "r²SCAN+rVV10 can give a metal moments that are too large, or that the real one lacks, and can choose the wrong order."], "caution": "Some of these results are doubtful; see the notes after them.", "values": {"sites": {"Sr": {"Vzz_1e21_V_per_m2": 2.09, "asymmetry": 0.51, "Vzz_axis": "at 70° to its shortest bond (to Se)", "isotope": "87Sr", "quadrupole_coupling_size_MHz": 15.4, "highest_NQR_line_MHz": 2.52}, "Pd": {"Vzz_1e21_V_per_m2": null}, "Np": {"Vzz_1e21_V_per_m2": null}, "Se1": {"Vzz_1e21_V_per_m2": 5.65, "asymmetry": 0.1}, "Se2": {"Vzz_1e21_V_per_m2": 1.19, "asymmetry": 0.95}, "Se3": {"Vzz_1e21_V_per_m2": -17.7, "asymmetry": 0.83}}}, "structure": {"cell": {"a": 8.496, "b": 4.141, "c": 9.16, "beta": 105.83}, "sites": [["Sr", "2e", 0.193, 0.25, 0.2343], ["Pd", "2e", 0.1016, 0.25, 0.5549], ["Np", "2e", 0.6838, 0.25, 0.1739], ["Se", "2e", 0.0952, 0.25, 0.8634], ["Se", "2e", 0.5633, 0.25, 0.8414], ["Se", "2e", 0.7502, 0.25, 0.489]], "relaxed_in": "r²SCAN+rVV10", "starting_structure": "a calculated one from the Alexandria database"}, "ground_state": {"method": "r²SCAN+rVV10", "program": "dft", "energy_above_hull_meV_per_atom": 42, "magnetic_order": "ferromagnetic", "kind_of_order_is_decided_in_this_method": false}, "notes_on_the_results": {"notes": ["In 10²¹ V/m², Vzz comes out as +6.04 (asymmetry 0.33) at Pd. That isn't given as a value, since it's what is left of large parts that cancel, on which our codes have disagreed.", "In 10²¹ V/m², Vzz comes out as +8.45 (asymmetry 0.64) at Np. That isn't given as a value, since the f shell may be partly filled, and this calculation can't be relied on for which of its orbitals are filled.", "At Se1, Se2 and Se3, a coarser mesh of k-points may change the gradient by up to a quarter, or by 0.04 × 10²¹ V/m² where it is small.", "Where the asymmetry is near 1, Vzz's sign and axis say little.", "The remaining notes are on the crystal's structure and ground state.", "The magnetic order is undecided, since an order that lay near or below parallel spins in rougher runs has no final run on this structure.", "A distortion to a lower symmetry strains the crystal by up to 0.3% and shifts atoms by up to 0.01 Å, which is averaged out in the structure that is given."]}, "run_times": {"this_property": ["r²SCAN+rVV10 single point with electric field gradients, with its SCF unconverged (24 atoms, 320 k-points, spin-polarised): 27 min on 32 vCPUs (Intel Xeon).", "r²SCAN+rVV10 single point with electric field gradients (24 atoms, 320 k-points, spin-polarised): 47 min on 32 vCPUs (Intel Xeon).", "r²SCAN+rVV10 single point with electric field gradients (24 atoms, 144 k-points, spin-polarised): 24 min on 16 vCPUs (Intel Xeon).", "Together these used 46 vCPU-hours."]}}